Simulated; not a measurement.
{"formula": "RbOsH2Cl8", "space_group": "P-1", "property": "orbital make-up of the electronic states", "method": {"name": "r²SCAN+rVV10, with Löwdin's projections of the states", "program": "our DFT code", "known_error": "In our tests on 61 crystals, our DFT code and VASP agreed within 0.05 eV on a centre and 1 point on a share nine times in ten, but another choice of orbitals often changes a share by 10 to 60% of itself, and typically moves a centre by 0.1 eV, or by 0.3 for an early metal's d and 0.7 for a metal's p."}, "notes": ["Our DFT code projects the states on free atoms' orbitals, made orthogonal by Löwdin's method, and our own script averages over energy, so counts and shares are approximate.", "A shell's centre is the mean energy of the middle 80% of its filled states, over all its element's atoms, and its marks are the means around their 10% and 90% points. Its count includes its share of the bonds, so a formally empty shell has one too.", "Energies are from the valence-band top, and states are counted down to −12 eV, or −17 for Rb 4p and Cl 3p. A shell may have gaps between its marks, so its centre is a mean and needn't be a level. Weight in a distant band can pull a mark far out, and the centre too.", "The shares of the highest filled and the lowest empty state are means over any states that are degenerate with them. Those within 0.3 eV can differ, since a flatter band nearby can outweigh that state.", "The rest of the states lies in shells that aren't named, such as most elements' outer s, or in no orbital, as between the atoms. Most metals' empty p shells aren't projected on, so their neighbours' counts and shares take in part of that weight.", "These states are calculated without spin–orbit coupling, which would split Os 5d and Rb 4p.", "The remaining notes are on the crystal's structure and ground state.", "Without a U, the gap in r²SCAN+rVV10 of a compound with moments on an open d shell can be several times too narrow.", "With spin–orbit coupling a gap in r²SCAN+rVV10 is usually too narrow, so it needn't be nearer the real one than the gap without.", "The magnetic orders were compared without spin–orbit coupling, which is strong on Os, and can change which is lowest.", "r²SCAN+rVV10 can choose the wrong magnetic order, or give one to a crystal that really has none."], "caution": "The crystal's structure or ground state is in some doubt; see the notes after the results.", "values": {"filled_shells": {"Rb 4p": {"electrons_per_atom": 6.0, "centre_eV": -8.93, "lower_mark_eV": -9.0, "upper_mark_eV": -8.9}, "Os 5d": {"electrons_per_atom": 5.7, "centre_eV": -3.6, "lower_mark_eV": -4.9, "upper_mark_eV": -0.2}, "H 1s": {"electrons_per_atom": 0.4, "centre_eV": -5.35, "lower_mark_eV": -5.5, "upper_mark_eV": -4.5}, "Cl 3p": {"electrons_per_atom": 5.3, "centre_eV": -2.04, "lower_mark_eV": -4.9, "upper_mark_eV": -0.5}}, "shares_within_0.3_eV_of_the_valence_band_top_percent": {"Cl 3p": 66, "Os 5d": 33, "the rest": 1}, "shares_within_0.3_eV_of_the_conduction_band_bottom_percent": {"Os 5d": 62, "Cl 3p": 36, "the rest": 2}, "shares_of_the_highest_filled_state_percent": {"Cl 3p": 68, "Os 5d": 31, "the rest": 1}, "shares_of_the_lowest_empty_state_percent": {"Os 5d": 64, "Cl 3p": 33, "the rest": 3}}, "structure": {"cell": {"a": 6.077, "b": 7.825, "c": 6.203, "alpha": 74.03, "beta": 81.41, "gamma": 82.26}, "sites": [["Rb", "1a", 0, 0, 0], ["Os", "1g", 0, 0.5, 0.5], ["H", "2i", 0.3892, 0.2775, 0.1823], ["Cl", "2i", 0.1071, 0.76, 0.5415], ["Cl", "2i", 0.2096, 0.5476, 0.1472], ["Cl", "2i", 0.3044, 0.3418, 0.6658], ["Cl", "2i", 0.4506, 0.1071, 0.2152]], "relaxed_in": "r²SCAN+rVV10", "starting_structure": "a calculated one from the Alexandria database"}, "ground_state": {"method": "r²SCAN+rVV10", "program": "our DFT code", "energy_above_hull_meV_per_atom": 10, "magnetic_order": "antiferromagnetic"}, "notes_on_the_results": {"notes": ["The highest energy at which Rb 4p holds most of the states is −8.87 eV, and the next band begins 3.20 eV above that.", "The remaining notes are on the crystal's structure and ground state.", "The crystal's relaxation moved far from the starting structure.", "The crystal's strongest bonds, judged by their lengths, formed layers before its relaxation, and now form a three-dimensional network."]}, "run_times": {"this_property": ["Our DFT code, r²SCAN+rVV10 single point with density of states (24 atoms, 48 k-points, 448-point k-mesh for the density of states, spin-polarised): 3.1 min on 16 vCPUs (Intel Xeon)."]}}